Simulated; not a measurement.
{"reaction": "GeMe3(CF3) → GeMe3 + CF3", "what": "Loss of CF3 from trimethyl(trifluoromethyl)germane as a radical, in the gas", "ligands": {"Me": "methyl", "CF3": "trifluoromethyl"}, "about": "Each species is calculated as one uncharged molecule in vacuum, in its lowest form found, whatever its form in a real solid, liquid or vapour. Molecules are chosen to fill series, and some have never been made.", "series": ["Loss of CF3 from MMe3(CF3) as a radical, in the gas", "Loss of X from GeMe3X as a radical, in the gas", "Loss of CF3 from Ge(CF3)Z3 as a radical, in the gas"], "method": {"program": "The DFT code, in Gaussian basis sets, with all electrons and scalar relativity (X2C).", "structures": "Shapes, conformers and spins were searched with the learned potential OrbMol-v2. The lowest few of each spin were then relaxed in PBE0-D3(BJ), which also gave the harmonic vibrations. That used x2c-TZVPPall on C and H, and the energies' basis on other atoms.", "energies": "Single points on those structures, each with a search for lower electronic states, in x2c-TZVPPall (quadruple zeta from K on) with added diffuse functions, and with no counterpoise correction. Open shells are unrestricted, and so is a singlet where that lowers it. Each species has the spin that is lowest in ωB97M-V, which is the main method. ωB97M(2) is a double hybrid.", "CCSD(T)": "On restricted Hartree–Fock orbitals, in x2c-TZVPPall, plus MP2's change on going to x2c-QZVPPall with added diffuse functions. Hf to Hg instead have cc-pwCVTZ-PP and cc-pwCVQZ-PP, with core potentials. The valence is correlated, with any shells just under it, and the rest is frozen. It isn't extrapolated to a complete basis.", "thermal_terms": "An ideal gas at 1 bar, of rigid rotors with PBE0-D3(BJ)'s unscaled harmonic vibrations. The entropy of modes under about 100 cm⁻¹ is damped by Grimme's formula. Only one conformer counts, so entropies and free energies of floppy molecules are rough. All the methods share these terms, and the spin–orbit shift.", "charges_and_bond_orders": "Intrinsic charges and spin populations come from the DFT code's own form of intrinsic atomic orbitals, and bond orders are Wiberg–Mayer indices in similar orbitals.", "spin_orbit_coupling": "Only degenerate radicals' first-order lowering is counted, from their PBE0 orbitals, or for a free atom from the DFT code's built-in PBE atom."}, "check_against_measurements": "On 36 measured main-group bond enthalpies (nearly all to H, halogens or alkyls, and none of them to Ga or In), ωB97M-V is off by a mean of 10 kJ/mol (3.1%), and passes the marks that were set beforehand. Its changes between like molecules are 18% off, and 40 of the 40 clear ones have the right sign. The other methods' mean errors are PBE0-D3(BJ) 4.7% on 39, r²SCAN-D4 5.4% on 39, ωB97M(2) 3.3%, CCSD(T) 3.3% on 38. Cases that the two ωB97M functionals were probably fitted to don't count for those.", "check_of_the_search": "Of 139 random reactions that were searched again, with 2.5 times the effort and other random starts, 0 of 263 species and 2 of 32 saddles came out over 4 kJ/mol lower. The largest fall in a barrier was 41 kJ/mol (13%). The reaction enthalpies moved by a mean of 0.1 kJ/mol (0.04%). That leaves out 1 whose repeat hadn't ended.", "products_less_reactants": {"enthalpy_at_298_K_kJ_per_mol": {"ωB97M-V": 348.9, "PBE0-D3(BJ)": 326.1, "r²SCAN-D4": 318.6, "ωB97M(2)": 350.8, "CCSD(T)": 348.9}, "agreement": "The 5 values agree on its sign. They span 32 kJ/mol, or 9% of ωB97M-V's.", "its_parts_kJ_per_mol": {"ωB97M-V electronic energy": 356.6, "spin–orbit shift": 0.0, "PBE0-D3(BJ) zero-point energy": -8.3, "heating to 298 K": 0.6}, "PBE0-D3(BJ)_entropy_at_298_K_J_per_mol_K": 183, "ωB97M-V_Gibbs_energy_at_1_bar_kJ_per_mol": {"298 K": 294, "500 K": 256, "700 K": 219}, "D3(BJ)_dispersion's_part_of_PBE0's_value_kJ_per_mol": 8.7}, "the_broken_bond_in_PBE0-D3(BJ)": {"ligand": "CF3", "distances_Å": {"Ge–C": 2.009}, "bond_order": 0.8, "relaxed_force_constant_N_per_m": 228, "ligand's_intrinsic_charge_e": -0.29, "ligand's_Bader_charge_e": -0.53, "electronic_energy_to_part_the_unrelaxed_fragments_kJ_per_mol": 360, "their_relaxation_afterwards_kJ_per_mol": {"the rest": -3, "the ligand": -24}}, "ceilings_on_the_rate": {"method": "A rough ceiling, as no path was searched: the equilibrium constant, times the rate at which the two products would rejoin if every collision of hard spheres 5 Å across did so, and at most kT/h. A barrier to rejoining, a change of spin or the need to line up makes the real rate lower, perhaps by powers of ten. It's the forward rate alone, in the high-pressure limit, so a small molecule at a reactor's pressure can be far slower, and a surface far faster. The rates aren't checked against measurements, and an error of 10 kJ/mol changes one 8-fold at 300 °C. The methods share their entropies, whose error can be tenfold too, and isn't in the spread.", "200 °C": {"log10_of_the_rate_per_s": {"ωB97M-V": -19.1, "PBE0-D3(BJ)": -16.6, "r²SCAN-D4": -15.7, "ωB97M(2)": -19.3, "CCSD(T)": -19.1}, "spread_across_methods_in_powers_of_ten": 3.6, "in_ωB97M-V": {"set_by": "the products' parting", "ΔH_kJ_per_mol": 347, "log10_of_the_prefactor_of_exp(−ΔH/RT)_per_s": 19.2}}, "300 °C": {"log10_of_the_rate_per_s": {"ωB97M-V": -12.4, "PBE0-D3(BJ)": -10.3, "r²SCAN-D4": -9.6, "ωB97M(2)": -12.6, "CCSD(T)": -12.4}, "spread_across_methods_in_powers_of_ten": 2.9, "in_ωB97M-V": {"set_by": "the products' parting", "ΔH_kJ_per_mol": 345, "log10_of_the_prefactor_of_exp(−ΔH/RT)_per_s": 19.1}}, "400 °C": {"log10_of_the_rate_per_s": {"ωB97M-V": -7.7, "PBE0-D3(BJ)": -5.9, "r²SCAN-D4": -5.3, "ωB97M(2)": -7.8, "CCSD(T)": -7.7}, "spread_across_methods_in_powers_of_ten": 2.5, "in_ωB97M-V": {"set_by": "the products' parting", "ΔH_kJ_per_mol": 344, "log10_of_the_prefactor_of_exp(−ΔH/RT)_per_s": 19.0}}}, "species": [{"species": "GeMe3(CF3)", "name": "trimethyl(trifluoromethyl)germane", "formula": "C4H9F3Ge", "spin": "singlet", "starts_relaxed": {"by the learned potential": 16, "by DFT, until clearly higher": 1}, "in_PBE0-D3(BJ)": {"bonds_to_the_centre": [{"ligand": "Me", "count": 3, "distances_Å": {"Ge–C": 1.941}, "bond_order": 0.93, "relaxed_force_constant_N_per_m": 266, "ligand's_intrinsic_charge_e": -0.23}, {"ligand": "CF3", "count": 1, "distances_Å": {"Ge–C": 2.009}, "bond_order": 0.8, "relaxed_force_constant_N_per_m": 228, "ligand's_intrinsic_charge_e": -0.29}], "angles_degrees": {"C–Ge–C": [106, 113]}, "centre's_charge_e": {"intrinsic": 0.97, "Bader": 1.61}, "dipole_moment_D": 3.06, "highest_filled_level_eV": -8.55, "orbital_gap_eV": 8.19, "zero_point_energy_kJ_per_mol": 325.7, "entropy_at_298_K_J_per_mol_K": 436, "strongest_harmonic_infrared_bands_[cm⁻¹,km/mol]": [[623, 41], [771, 38], [850, 137], [1111, 410], [1200, 173]], "atoms_Å": "Ge 0.000 0.000 0.000; C -1.414 0.615 1.178; H -1.079 0.575 2.215; H -1.687 1.643 0.939; H -2.297 -0.015 1.072; C 1.561 1.152 0.046; H 1.282 2.179 -0.185; H 2.012 1.127 1.039; H 2.301 0.817 -0.681; C 0.444 -1.869 0.280; H 0.851 -2.009 1.282; H 1.187 -2.195 -0.447; H -0.446 -2.490 0.176; F 0.154 -0.286 -2.796; C -0.733 0.127 -1.867; F -1.074 1.389 -2.200; F -1.841 -0.625 -2.036"}}, {"species": "GeMe3", "name": "trimethylgermanium", "formula": "C3H9Ge", "spin": "doublet", "⟨S²⟩_in_ωB97M-V": 0.751, "starts_relaxed": {"by the learned potential": 16, "by DFT, until clearly higher": 1}, "in_PBE0-D3(BJ)": {"bonds_to_the_centre": [{"ligand": "Me", "count": 3, "distances_Å": {"Ge–C": 1.962}, "bond_order": 0.94, "relaxed_force_constant_N_per_m": 238, "ligand's_intrinsic_charge_e": -0.24}], "angles_degrees": {"C–Ge–C": [110]}, "centre's_charge_e": {"intrinsic": 0.71, "Bader": 1.12}, "centre's_intrinsic_spin_population": 0.85, "dipole_moment_D": 0.63, "highest_filled_level_eV": -5.24, "orbital_gap_eV": 3.33, "zero_point_energy_kJ_per_mol": 285.1, "entropy_at_298_K_J_per_mol_K": 354, "strongest_harmonic_infrared_bands_[cm⁻¹,km/mol]": [[592, 64], [840, 120], [3043, 33], [3132, 24], [3158, 20]], "atoms_Å": "Ge 0.000 0.000 0.000; C 1.305 0.403 -1.408; H 0.815 0.469 -2.379; H 1.784 1.363 -1.193; H 2.074 -0.368 -1.454; C -1.364 1.409 0.058; H -0.885 2.368 0.274; H -2.096 1.201 0.838; H -1.881 1.484 -0.898; C 0.912 -0.106 1.733; H 1.391 0.853 1.950; H 1.676 -0.882 1.718; H 0.201 -0.328 2.529"}}, {"species": "CF3", "name": "trifluoromethyl radical", "formula": "CF3", "smiles": "F[C](F)F", "spin": "doublet", "⟨S²⟩_in_ωB97M-V": 0.752}], "run_times": ["search over shapes, conformers and spins, with the learned potential OrbMol-v2, 3 runs (4 to 17 atoms): 13 to 92 s each on 4 vCPUs (AMD EPYC).", "PBE0-D3(BJ) relaxations and vibrations, in the DFT code (17 atoms): 161 s on 8 vCPUs (AMD EPYC).", "single points in four functionals, with PBE0's charges and bond orders, in the DFT code (17 atoms): 119 s on 8 vCPUs (AMD EPYC).", "PBE0-D3(BJ) relaxations and vibrations, in the DFT code, 2 runs (4 to 13 atoms): 25 to 67 s each on 4 vCPUs (AMD EPYC).", "single points in four functionals, with PBE0's charges and bond orders, in the DFT code, 2 runs (4 to 13 atoms): 10 to 63 s each on 4 vCPUs (AMD EPYC).", "CCSD(T) in a triple-zeta basis, and MP2 in a quadruple-zeta one, in the DFT code, 2 runs (13 to 17 atoms): 96 to 369 s each on 16 vCPUs (AMD EPYC).", "CCSD(T) in a triple-zeta basis, and MP2 in a quadruple-zeta one, in the DFT code (4 atoms): 17 s on 4 vCPUs (AMD EPYC).", "PBE0-D3(BJ) single points of the two unrelaxed fragments, in the DFT code (13 atoms): 7 s on 4 vCPUs (AMD EPYC)."]}